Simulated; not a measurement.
{"formula": "V3O4F2", "space_group": "P2_1", "property": "electric field gradients and quadrupole couplings", "method": {"name": "r²SCAN+U (U = 1 eV on V)", "program": "dft", "known_error": "In our tests on 74 crystals, none a known magnet or with a U, 83 quadrupole couplings lay typically 10% from the measured ones, but small ones can be far off, and in four salts with nearly degenerate d orbitals Fe's Mössbauer splittings were mostly 1.6 to 3 times too large."}, "notes": ["The gradients are for atoms at rest. Vzz is the tensor's principal value of largest size. A coupling is the size of eQVzz/h, for the isotope's tabulated quadrupole moment Q (Stone, IAEA, INDC(NDS)-0833, 2021). A site's number counts its element's sites in the structure's order.", "The gradients are those of the magnetic state, whose order, uneven filling of the orbitals or slight distortion can give a site a gradient or an asymmetry that the structure's symmetry forbids. Where it makes a site's atoms differ, the largest is given. An NQR line leaves out the hyperfine field of that order, which would split it.", "The remaining notes are on the crystal's structure and ground state.", "In our tests on oxides, the gap in r²SCAN with a U missed measured ones by 0.5 eV on average, and was about as often too wide as too narrow.", "r²SCAN+U can choose the wrong magnetic order, or give one to a crystal that really has none."], "caution": "Some of these results are doubtful; see the notes after them.", "structure": {"cell": {"a": 5.512, "b": 4.57, "c": 7.584, "beta": 92.98}, "sites": [["V", "2a", 0.0823, 0, 0.3473], ["V", "2a", 0.2676, 0.5391, 0.0054], ["V", "2a", 0.3929, 0.0453, 0.6891], ["O", "2a", 0.1208, 0.8289, 0.5741], ["O", "2a", 0.2114, 0.3213, 0.7735], ["O", "2a", 0.2908, 0.7121, 0.2354], ["O", "2a", 0.4439, 0.8324, 0.8943], ["F", "2a", 0.0569, 0.2143, 0.1], ["F", "2a", 0.3914, 0.2278, 0.4417]], "relaxed_in": "r²SCAN+U (U = 1 eV on V)", "starting_structure": "a calculated one from the Materials Project"}, "values": {"sites": {"V1": {"Vzz_1e21_V_per_m2": 5.95, "asymmetry": 0.96, "Vzz_axis": "at 24° to its shortest bond (to O)", "isotope": "51V", "quadrupole_coupling_size_MHz": 7.48, "highest_NQR_line_MHz": 1.44}, "V2": {"Vzz_1e21_V_per_m2": -5.8, "asymmetry": 0.65, "Vzz_axis": "towards a neighbouring O", "isotope": "51V", "quadrupole_coupling_size_MHz": 7.3, "highest_NQR_line_MHz": 1.49}, "V3": {"Vzz_1e21_V_per_m2": 9.08, "asymmetry": 0.34, "Vzz_axis": "towards a neighbouring O", "isotope": "51V", "quadrupole_coupling_size_MHz": 11.4, "highest_NQR_line_MHz": 2.42}, "O1": {"Vzz_1e21_V_per_m2": -2.16, "asymmetry": 0.35, "isotope": "17O", "quadrupole_coupling_size_MHz": 1.34, "highest_NQR_line_MHz": 0.392}, "O2": {"Vzz_1e21_V_per_m2": -2.15, "asymmetry": 0.46, "isotope": "17O", "quadrupole_coupling_size_MHz": 1.33, "highest_NQR_line_MHz": 0.385}, "O3": {"Vzz_1e21_V_per_m2": -1.83, "asymmetry": 0.95, "isotope": "17O", "quadrupole_coupling_size_MHz": 1.13, "highest_NQR_line_MHz": 0.302}, "O4": {"Vzz_1e21_V_per_m2": 1.71, "asymmetry": 0.74, "isotope": "17O", "quadrupole_coupling_size_MHz": 1.06, "highest_NQR_line_MHz": 0.293}, "F1": {"Vzz_1e21_V_per_m2": -7.08, "asymmetry": 0.4}, "F2": {"Vzz_1e21_V_per_m2": -7.27, "asymmetry": 0.63}}}, "ground_state": {"method": "r²SCAN+U", "program": "dft", "energy_above_hull_meV_per_atom": 9, "magnetic_order": "ferromagnetic"}, "notes_on_the_results": {"notes": ["By Löwdin's projections, V1's d orbitals hold 3.22 electrons, and dxy + dx²−y² − (dxz + dyz)/2 − dz² is +0.24, with z along the axis of Vzz; V2's d orbitals hold 3.23 electrons, and dxy + dx²−y² − (dxz + dyz)/2 − dz² is −0.51, with z along the axis of Vzz; V3's d orbitals hold 3.17 electrons, and dxy + dx²−y² − (dxz + dyz)/2 − dz² is +0.50, with z along the axis of Vzz. These counts move charge from anions to cations, so they compare only between sites with like neighbours, and to about 0.03 electron. A positive imbalance makes Vzz more positive, but uneven p orbitals, which aren't counted, often outweigh it.", "Where the asymmetry is near 1, Vzz's sign and axis say little.", "The remaining notes are on the crystal's structure and ground state.", "The crystal's relaxation began in space group P1 with 18 atoms in the primitive cell, and ended within 0.03 Å of the higher symmetry of space group P2_1.", "Another structure of this formula, one from the Materials Project in space group Pmn2_1, lies 8 meV per atom below the crystal.", "The electrons with a U may settle in several states, and this is the lowest that a search found in this cell."]}, "run_times": {"this_property": ["r²SCAN+U single point with electric field gradients (18 atoms, 192 k-points, spin-polarised): 1.8 min on 16 vCPUs (Intel Xeon).", "r²SCAN+U single point (18 atoms, 192 k-points, spin-polarised): 50 s on 16 vCPUs (AMD EPYC).", "Together these used 41 vCPU-minutes."]}}